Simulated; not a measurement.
{"formula": "CsMoCl6", "space_group": "R3m", "property": "effective masses", "method": {"name": "r²SCAN+U+rVV10 without spin–orbit coupling or phonons, as the bare bands' conductivity masses, averaged over each edge's carriers at 300 K", "program": "The DFT code and BoltzTraP2 26.3.1"}, "notes": ["A carrier's mass is the harmonic mean over directions.", "The distance to the next band is the least at one k-point, among the states within 0.1 eV of the edge.", "A density-of-states mass is that of one band with both spins which would hold as many carriers.", "The moments are held in their order, which a real crystal may have lost at 300 K. Another order, even of nearly the same energy, can halve or double a heavy mass.", "These masses can depend strongly on the U, and with the same U two codes differed by a quarter in one of our tests. Real carriers in such a crystal may hop as small polarons, which are left out.", "Coordinates of k are in the reciprocal axes of the conventional cell.", "The remaining notes are on the crystal's structure and ground state.", "r²SCAN+U+rVV10 can choose the wrong magnetic order, or give one to a crystal that really has none.", "With a U, an order of the d orbitals can distort a crystal far more than it really does."], "caution": "Some of these results are doubtful; see the notes after them.", "structure": {"cell": {"a": 7.108, "c": 17.384}, "sites": [["Cs", "3a", 0, 0, 0], ["Mo", "3a", 0, 0, 0.249], ["Cl", "9b", 0.156, 0.844, 0.3265], ["Cl", "9b", 0.1769, 0.8231, 0.8389]], "relaxed_in": "r²SCAN+U+rVV10 (U = 2.7 eV on Mo)", "starting_structure": "a calculated one, made by putting other elements into a structure from the Materials Project or the Crystallography Open Database and relaxing it with the learned potential PET-OMat"}, "values": {"electron_mass_mₑ": 5.1, "electron_masses_by_direction_mₑ": {"in the ab plane": 5.7, "along c": 4.2}, "electron_density_of_states_mass_mₑ": 5.4, "effective_density_of_conduction_states_at_300_K_per_cm3": 3.1e+20, "conduction_bottom_at": "Γ", "distance_to_the_next_conduction_band_of_its_spin_eV": 0.0, "distance_to_the_conduction_bottom_of_the_other_spin_eV": 0.7, "hole_mass_mₑ": 8.4, "hole_masses_by_direction_mₑ": {"in the ab plane": 6.8, "along c": 16}, "hole_density_of_states_mass_mₑ": 9.5, "effective_density_of_valence_states_at_300_K_per_cm3": 7.3e+20, "valence_top_at": "near k = (0.29, 0.42, 0.5)", "distance_to_the_next_valence_band_of_its_spin_eV": 0.38, "distance_to_the_valence_top_of_the_other_spin_eV": 0.44}, "ground_state": {"method": "r²SCAN+U+rVV10", "program": "dft", "energy_above_hull_meV_per_atom": 38, "magnetic_order": "ferromagnetic"}, "notes_on_the_results": {"notes": ["Two bands of one spin meet at the conduction bottom, to within 5 meV.", "The remaining notes are on the crystal's structure and ground state.", "The crystal's structure is within 0.1 Å of space group F-43m.", "The crystal's relaxation began in space group F-43m with 8 atoms in the primitive cell, and didn't keep that symmetry.", "Another structure of this formula, one built by analogy with a form of CsWCl₆, in space group C2/c, lies 36 meV per atom below the crystal.", "The gap in r²SCAN+U+rVV10 may be too narrow, but a U on Mo or W can also open a gap in a crystal that is really a metal."], "on_the_method": {"known_error": "We have no test on magnets or on bands as narrow as its electrons' and holes', whose masses depend strongly on the functional and the U, and whose real carriers often hop as small polarons."}}, "run_times": {"this_property": ["r²SCAN+U+rVV10 single point with band energies, 6 runs (8 atoms, 6×6×6 k-mesh, spin-polarised): from 7 s (bands at 1 k-point) to 34 s (bands at 320 k-points) on 16 vCPUs, summing to 2.0 min.", "BoltzTraP2, band interpolation and Boltzmann transport (8 atoms, 8 bands, 266 irreducible k-points): 6 s on 4 vCPUs (AMD EPYC).", "Together these used 33 vCPU-minutes."]}}